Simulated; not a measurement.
{"formula": "ZnAs", "space_group": "Pbca", "property": "an insulator's gap by self-consistent GW, the same whatever the starting functional", "method": {"name": "QSGW, starting from the crystal as relaxed in r²SCAN", "program": "VASP 6.6.1; our DFT code", "as_run": ["QSGW, by VASP on top of our DFT code's G₀W₀, on the structure that r²SCAN relaxed in our DFT code, without spin–orbit coupling or phonons. Starting from HSE06, the levels and orbitals are iterated in both G and the screening."], "by_quantity": ["band gap, least direct gap: QSGW"], "in_general": "Quasiparticle self-consistent GW iterates the levels and orbitals until they reproduce themselves, so it doesn't depend on the starting functional. Its screening lacks the attraction between electrons and holes and is too weak, so its gaps were 0.55 eV wider than measured ones on average over 154 crystals (Großmann and colleagues, 2025). Spin–orbit coupling and phonons, which both narrow gaps, are left out. Our DFT code calculates the first step and VASP the further cycles. Our own scripts extrapolate the first step in plane waves and k-points, add the cycles' change, corrected for their coarse mesh, and interpolate onto denser bands."}, "notes": ["QSGW, by VASP on top of our DFT code's G₀W₀, on the structure that r²SCAN relaxed in our DFT code, without spin–orbit coupling or phonons. Starting from HSE06, the levels and orbitals are iterated in both G and the screening."], "structure": {"cell": {"a": 5.676, "b": 7.24, "c": 7.563}, "sites": [["Zn", "8c", 0.0361, 0.1149, 0.1333], ["As", "8c", 0.1367, 0.5738, 0.8991]], "relaxed_in": "r²SCAN", "starting_structure": "a measured one from the Crystallography Open Database"}, "values": {"band_gap_by_QSGW_in_eV": 1.0, "least_direct_gap_by_QSGW_in_eV": 1.47}, "notes_on_the_results": {"notes": ["Band gap by QSGW: 1.00 eV, indirect, from a point near k = (0.45, 0, 0) to a point near k = (0.28, 0.24, 0.12). At their nearest, the two edges' k-points lie 0.30 Å⁻¹ apart. The least direct gap is 1.47 eV, at a point near k = (0.31, 0.16, 0.05). Here k is in the reciprocal axes of the conventional cell.", "Between the two edge states HSE06 gives a gap of 0.90 eV, one step of GW from it gives 0.97 and QSGW gives 1.00."], "on_the_method": {"caveats": ["The numerical error is about ±0.18 eV, its largest part from interpolating between the mesh's k-points."], "uncertainty_of_the_calculation": {"band gap": "0.18 eV"}}}, "run_times": {"this_calculation": ["Our DFT code, G₀W₀@HSE06 quasiparticle energies with their ground state (16 atoms, 8 k-points, 814 bands, 100 eV screening cutoff): 58 s on 4 vCPUs (AMD EPYC).", "Our DFT code, G₀W₀@HSE06 quasiparticle energies with their ground state (16 atoms, 16 k-points, 814 bands, 100 eV screening cutoff): 2.2 min on 16 vCPUs (AMD EPYC).", "Our DFT code, G₀W₀@r²SCAN quasiparticle energies with their ground state, 3 runs (16 atoms, 2 k-points): from 8 s (814 bands, 100 eV screening cutoff) to 30 s (1,636 bands, 165 eV screening cutoff) on 4 vCPUs (AMD EPYC), summing to 51 s.", "Our DFT code, G₀W₀@r²SCAN quasiparticle energies with their ground state (16 atoms, 2 k-points, 3,099 bands, 260 eV screening cutoff): 45 s on 16 vCPUs (AMD EPYC).", "Our DFT code, r²SCAN single point with band energies (16 atoms, 72 k-points, bands at 2 k-points): 8 s on 4 vCPUs (AMD EPYC)."]}}